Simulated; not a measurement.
{"formula": "AgSnSe", "space_group": "P2_1/c", "property": "Bader charges", "method": {"name": "r²SCAN+rVV10, with Bader's analysis of the density", "program": "our DFT code", "known_error": "In our tests on over 100 crystals, our DFT code's and VASP's mean charges of an element differed by 0.01 e in the median, and by about 0.3 e at most, in perchlorates, where our DFT code's match a calculation with all the electrons."}, "notes": ["A Bader charge is not an oxidation state: in a salt it's usually smaller, and in an alloy it also counts how the atoms share the space.", "Our own script averages the atoms' charges, and gives any maximum of the density on a bond between two like atoms of a non-metal or metalloid to those atoms.", "Electrons between the atoms, as in an electride, count as an atom's unless the density has a maximum there.", "The values leave out spin–orbit coupling."], "structure": {"cell": {"a": 7.013, "b": 6.925, "c": 7.01, "beta": 119.81}, "sites": [["Ag", "4e", 0.2339, 0.2484, 0.2587], ["Sn", "4e", 0.4004, 0.6128, 0.7488], ["Se", "4e", 0.1496, 0.6203, 0.3025]], "relaxed_in": "r²SCAN+rVV10", "starting_structure": "a calculated one from the Alexandria database"}, "values": {"mean_charges_e": {"Ag": 0.05, "Sn": 0.68, "Se": -0.73}, "mean_basin_volumes_Å3": {"Ag": 21.7, "Sn": 23.6, "Se": 28.6}}, "ground_state": {"method": "r²SCAN+rVV10", "program": "our DFT code", "energy_above_hull_meV_per_atom": 112, "magnetic_order": "none"}, "run_times": {"this_property": ["Our DFT code, r²SCAN+rVV10 single point with Bader charges (12 atoms, 288 k-points): 39 s on 16 vCPUs (Intel Xeon)."]}}